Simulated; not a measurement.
{"formula": "La2ScIn", "space_group": "P2_1/m", "property": "magnetic ground state among collinear orders", "method": {"name": "r²SCAN", "program": "dft", "known_error": "On metals with no moment on V to Ni or in an f shell in our tests, it told rightly whether a magnet has a net moment or is an antiferromagnet in 4 of 7, gave moments to 7 of 18 that have no magnetic order, and made weak magnets' moments several times too large. Its competing phases and elements may have used any of our builds. Put on one zero, their energies agreed within 0.13 meV per atom in nine of ten, but about one magnetic run in fifty ended in another state."}, "notes": ["The moments are spins alone, and a site's is that within a sphere whose radius is about 0.4 of its atom's shortest bond.", "A label such as La1 counts that element's sites, in the structure's order."], "caution": "Some of these results are doubtful; see the notes after them.", "structure": {"cell": {"a": 6.92, "b": 5.245, "c": 7.025, "beta": 104.76}, "sites": [["La", "2e", 0.1669, 0.25, 0.4075], ["La", "2e", 0.1757, 0.25, 0.9238], ["Sc", "2e", 0.6041, 0.25, 0.7769], ["In", "2e", 0.6285, 0.25, 0.2868]], "relaxed_in": "r²SCAN", "starting_structure": "a calculated one from the Alexandria database"}, "values": {"magnetic_order": "antiferromagnetic", "kind_of_order_is_decided_in_this_method": true, "net_moment_μB_per_formula_unit": 0.0, "site_moments_μB": {"La1": [0.19, -0.19], "La2": [0.18, -0.18], "Sc": [0.33, -0.33], "In": [0.05, -0.05]}, "list_of_orders": [{"order": "the ground state's order (spins opposed in all of the La2–Sc pairs at 3.75 Å, none of the Sc–Sc pairs at 4.59 Å and all at 6.11 Å)", "energy_meV_per_magnetic_atom": -6.0}, {"order": "spins opposed in all of the Sc–Sc pairs at 4.59 Å and none at 6.11 Å (no moment on La and 0.2 μB on Sc)", "energy_meV_per_magnetic_atom": -0.6}, {"order": "parallel spins (no moment on La and 0.2 μB on Sc)", "energy_meV_per_magnetic_atom": 0}]}, "ground_state": {"method": "r²SCAN", "program": "dft", "energy_above_hull_meV_per_atom": 82}, "notes_on_the_results": {"notes": ["By their coarse meshes of k-points, the list's energies can be several meV off.", "Spins are parallel out to 3.61 Å, and opposed in all of the La2–Sc pairs at 3.83 Å and in all of the La1–La2 pairs at 3.89 Å. DFT often gives a metal weak moments that the real one lacks, so this one's may not be real.", "This is the lowest state found from 13 collinear starts. The list's distances and energies, per La or Sc atom, are from rougher runs with fewer k-points, on the structure relaxed from parallel spins. With the two compared states relaxed and with the full k-points, this state lies 9.1 meV per La or Sc atom below parallel spins. The list leaves out further states, from 0.0 up."]}}